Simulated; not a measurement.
{"formula": "KHSeO3", "space_group": "P-1", "property": "quasiparticle band gap", "method": {"name": "G₀W₀ from r²SCAN, without phonons or spin–orbit coupling, but for the values that name the coupling", "program": "dft", "known_error": "In our tests on 11 crystals to which it gave over 7 eV, G₀W₀ from r²SCAN missed the measured band gap by 0.45 eV on average and by up to 0.9, and was too wide in all five oxides and too narrow in three of four fluorides."}, "notes": ["For the gap with spin–orbit coupling, each band edge is moved as the coupling moves it in r²SCAN.", "Excitons absorb light below this gap: by some tens of meV in a covalent semiconductor, by up to several tenths of an eV in an oxide, and by 1 to 4 eV where molecular ions or separate groups, such as NO₂⁻ or VO₄³⁻, hold them.", "The DFT code gives the quasiparticle levels, and our own scripts extrapolate them in plane waves and k-points and interpolate them onto a denser mesh of k-points.", "Coordinates of k are in the reciprocal axes of the conventional cell."], "structure": {"cell": {"a": 5.001, "b": 5.723, "c": 6.697, "alpha": 109.57, "beta": 107.19, "gamma": 91.27}, "sites": [["K", "2i", 0.1401, 0.3606, 0.2755], ["H", "2i", 0.2391, 0.8992, 0.4524], ["Se", "2i", 0.4439, 0.1764, 0.8251], ["O", "2i", 0.2226, 0.8471, 0.1795], ["O", "2i", 0.2625, 0.8876, 0.602], ["O", "2i", 0.3449, 0.3955, 0.7177]], "relaxed_in": "r²SCAN", "starting_structure": "a calculated one from the Materials Project"}, "values": {"band_gap_eV": 7.36, "gap_type": "indirect", "valence_top_at": "near k = (−0.27, 0.45, 0.11)", "conduction_bottom_at": "near k = (0.43, 0.14, −0.03)", "least_direct_gap_eV": 7.56, "least_direct_gap_at": "near k = (0.33, 0.19, 0)", "numerical_error_eV": 0.08, "quasiparticle_weight_at_valence_top": 0.8, "quasiparticle_weight_at_conduction_bottom": 0.83, "gap_between_the_same_states_in_r²SCAN_eV": 4.79, "gap_between_the_same_states_with_bare_exchange_eV": 13.3, "band_gap_with_spin_orbit_eV": 7.35, "least_direct_gap_with_spin_orbit_eV": 7.55}, "ground_state": {"method": "r²SCAN", "program": "dft", "energy_above_hull_meV_per_atom": 0, "band_gap_eV": 4.79, "magnetic_order": "none"}, "notes_on_the_results": {"notes": ["On 36 k-points, with the screening and the empty bands cut off at 100 eV, G₀W₀'s gap is an unconverged 7.07 eV. Extrapolating the mesh, from 16 and 36 points, changes that by −0.01 eV. Extrapolating the basis, by runs with harder PAW files and cutoffs of up to 260 eV on a coarser mesh, and by a remainder that is fitted to higher cutoffs in small cells, changes it by +0.30 eV. An edge lies between the mesh's points, where the correction is interpolated. The numerical error is about ±0.08 eV, mostly from the basis.", "Spin–orbit coupling changes r²SCAN's gap by under 0.02 eV."]}, "run_times": {"this_property": ["G₀W₀@r²SCAN quasiparticle energies with their ground state, 4 runs (12 atoms): from 11 s (4 k-points, 432 bands, 100 eV screening cutoff) to 36 s (16 k-points, 432 bands, 100 eV screening cutoff) on 4 vCPUs (Intel Xeon), summing to 96 s.", "G₀W₀@r²SCAN quasiparticle energies with their ground state, 2 runs (12 atoms): 23 s (4 k-points, 1,671 bands, 260 eV screening cutoff) and 31 s (36 k-points, 432 bands, 100 eV screening cutoff) on 16 vCPUs (Intel Xeon).", "r²SCAN single point with band energies, 2 runs (12 atoms, 60 k-points): 11 s (bands at 5 k-points) and 13 s (bands at 21 k-points) on 4 vCPUs (Intel Xeon).", "r²SCAN+SOC single point with band energies (12 atoms, 60 k-points, with a search for the band edges over many further k-points): 14 s on 16 vCPUs (Intel Xeon).", "Together these used 26 vCPU-minutes."]}}